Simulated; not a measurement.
{"formula": "ScCuZn2", "space_group": "Fm-3m", "property": "orbital make-up of the electronic states", "method": {"name": "r²SCAN, with Löwdin's projections of the states", "program": "our DFT code", "known_error": "In our tests on 61 crystals, our DFT code and VASP agreed within 0.05 eV on a centre and 1 point on a share nine times in ten, but another choice of orbitals often changes a share by 10 to 60% of itself, and typically moves a centre by 0.1 eV, or by 0.3 for an early metal's d and 0.7 for a metal's p."}, "notes": ["Our DFT code projects the states on free atoms' orbitals, made orthogonal by Löwdin's method, and our own script averages over energy, so counts and shares are approximate.", "A shell's centre is the mean energy of the middle 80% of its filled states, over all its element's atoms, and its marks are the means around their 10% and 90% points. Its count includes its share of the bonds, so a formally empty shell has one too.", "In our tests against measurement (in arXiv:1505.05245 and arXiv:2007.11150), r²SCAN put the d states of Zn and Cd 1.6 to 3.2 eV too high.", "Energies are from the Fermi level, and states are counted down to −12 eV, or −17 for Sc 3d and Zn 3d. A shell may have gaps between its marks, so its centre is a mean and needn't be a level. Weight in a distant band can pull a mark far out, and the centre too.", "Densities of states are of both spins, and are converged to about 5%, except beside narrow peaks and in dips. Those at the Fermi level are averaged over about 0.1 eV, so beside a steep edge they take in its tail.", "The rest of the states lies in shells that aren't named, such as most elements' outer s, or in no orbital, as between the atoms. Most metals' empty p shells aren't projected on, so their neighbours' counts and shares take in part of that weight.", "The d shell of Sc is wide enough to take in part of the neighbours' states, so its weight in the filled states and at the Fermi level can be too high."], "values": {"filled_shells": {"Sc 3d": {"electrons_per_atom": 2.5, "centre_eV": -1.92, "lower_mark_eV": -5.7, "upper_mark_eV": -0.3}, "Cu 3d": {"electrons_per_atom": 9.8, "centre_eV": -3.08, "lower_mark_eV": -3.8, "upper_mark_eV": -2.4}, "Zn 3d": {"electrons_per_atom": 9.9, "centre_eV": -7.54, "lower_mark_eV": -7.8, "upper_mark_eV": -7.3}}, "states_at_the_fermi_level_per_eV_per_atom": 0.36, "mean_states_per_eV_per_atom_in_ranges_from_the_fermi_level": {"−1.5 to 0 eV": 0.47, "−0.3 to 0 eV": 0.35, "0 to 0.3 eV": 0.33, "0 to 1.5 eV": 0.33}, "shares_at_the_fermi_level_percent": {"Sc 3d": 59, "Cu 3d": 10, "Zn 3d": 1, "the rest": 30}, "states_at_the_fermi_level_per_eV_per_atom_of_its_element": {"Sc 3d": 0.84, "Cu 3d": 0.14, "Zn 3d": 0.009}}, "structure": {"cell": {"a": 6.199}, "sites": [["Sc", "4a", 0, 0, 0], ["Cu", "4b", 0.5, 0.5, 0.5], ["Zn", "8c", 0.25, 0.25, 0.25]], "relaxed_in": "r²SCAN", "starting_structure": "a calculated one from the Materials Project"}, "ground_state": {"method": "r²SCAN", "program": "our DFT code", "energy_above_hull_meV_per_atom": 59, "magnetic_order": "none"}, "notes_on_the_results": {"notes": ["Within 1.5 eV of the Fermi level the density of states, per eV and atom and averaged over about 0.1 eV, is highest (0.63) at −0.70 eV. Within 1.5 eV of the Fermi level it is lowest (0.23) at +0.45 eV.", "The remaining notes are on the crystal's structure and ground state.", "Another structure of this formula, one from Alexandria in space group Cmcm, lies 42 meV per atom below the crystal."]}, "run_times": {"this_property": ["Our DFT code, r²SCAN single point with density of states (4 atoms, 10×10×10 k-mesh, 18×18×18 k-mesh for the density of states): 19 s on 4 vCPUs (Intel Xeon)."]}}